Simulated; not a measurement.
{"formula": "HfTiPd", "space_group": "I4mm", "property": "orbital make-up of the electronic states", "method": {"name": "r²SCAN, with Löwdin's projections of the states", "program": "our DFT code", "known_error": "In our tests on 61 crystals, our DFT code and VASP agreed within 0.05 eV on a centre and 1 point on a share nine times in ten, but another choice of orbitals often changes a share by 10 to 60% of itself, and typically moves a centre by 0.1 eV, or by 0.3 for an early metal's d and 0.7 for a metal's p."}, "notes": ["Our DFT code projects the states on free atoms' orbitals, made orthogonal by Löwdin's method, and our own script averages over energy, so counts and shares are approximate.", "A shell's centre is the mean energy of the middle 80% of its filled states, over all its element's atoms, and its marks are the means around their 10% and 90% points. Its count includes its share of the bonds, so a formally empty shell has one too.", "Energies are from the Fermi level, and states are counted down to −12 eV, or −17 for Hf 5d and Ti 3d. A shell may have gaps between its marks, so its centre is a mean and needn't be a level. Weight in a distant band can pull a mark far out, and the centre too.", "Densities of states are of both spins, and are converged to about 5%, except beside narrow peaks and in dips. Those at the Fermi level are averaged over about 0.1 eV, so beside a steep edge they take in its tail.", "The rest of the states lies in shells that aren't named, such as most elements' outer s, or in no orbital, as between the atoms. Most metals' empty p shells aren't projected on, so their neighbours' counts and shares take in part of that weight.", "These states are calculated without spin–orbit coupling, which would split Hf 5d."], "caution": "The crystal's structure or ground state is in some doubt; see the notes after the results.", "structure": {"cell": {"a": 3.194, "c": 10.355}, "sites": [["Hf", "2a", 0, 0, 0], ["Ti", "2a", 0, 0, 0.3212], ["Pd", "2a", 0, 0, 0.6702]], "relaxed_in": "r²SCAN", "starting_structure": "a calculated one from the Open Quantum Materials Database"}, "values": {"filled_shells": {"Hf 5d": {"electrons_per_atom": 3.1, "centre_eV": -1.91, "lower_mark_eV": -4.5, "upper_mark_eV": -0.5}, "Ti 3d": {"electrons_per_atom": 2.8, "centre_eV": -1.49, "lower_mark_eV": -4.2, "upper_mark_eV": -0.3}, "Pd 4d": {"electrons_per_atom": 9.2, "centre_eV": -3.99, "lower_mark_eV": -4.9, "upper_mark_eV": -2.4}}, "states_at_the_fermi_level_per_eV_per_atom": 0.58, "mean_states_per_eV_per_atom_in_ranges_from_the_fermi_level": {"−1.5 to 0 eV": 1.03, "−0.3 to 0 eV": 0.66, "0 to 0.3 eV": 0.63, "0 to 1.5 eV": 1.14}, "shares_at_the_fermi_level_percent": {"Ti 3d": 41, "Hf 5d": 30, "Pd 4d": 12, "the rest": 17}, "states_at_the_fermi_level_per_eV_per_atom_of_its_element": {"Hf 5d": 0.52, "Ti 3d": 0.72, "Pd 4d": 0.2}}, "ground_state": {"method": "r²SCAN", "program": "our DFT code", "energy_above_hull_meV_per_atom": 18, "magnetic_order": "none"}, "notes_on_the_results": {"notes": ["Within 1.5 eV of the Fermi level the density of states, per eV and atom and averaged over about 0.1 eV, is highest (2.48) at −0.90 eV. It stays above half of that from −1.03 to −0.73 eV. Within 1.5 eV of the Fermi level it is lowest (0.57) at +0.55 eV.", "The remaining notes are on the crystal's structure and ground state.", "Another structure of this formula, one from Alexandria in space group P4/nmm, lies 5 meV per atom below the crystal."]}, "run_times": {"this_property": ["Our DFT code, r²SCAN single point with density of states (3 atoms, 12×12×12 k-mesh, 21×21×21 k-mesh for the density of states): 59 s on 4 vCPUs (AMD EPYC)."]}}